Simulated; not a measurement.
{"series": "Reduction of M(IV) with only water's ligands, at a net charge of 0, to M(II), with no proton", "what_changes": "the element M", "about": "These values are gathered from the members' own records, and the series may have further members that aren't given here. A pair of members is compared in the methods that have both. The methods disagree on it if two put it in opposite orders, each by more than any stated margin, and it's otherwise too close to tell if one is within that margin. Signs are counted likewise. A percentage is null where the mean size is within the margin. Agreement between methods doesn't show that they're right.", "quantities": [{"quantity": "standard potential against the hydrogen electrode, in V, with 12 outer waters", "methods_and_checks": ["Single points in def2-TZVPD and SMD water, with any CCSD(T) in a local approximation (DLPNO) and near its basis limit, on B3LYP-D4's structures and vibrations of the lowest forms that a learned potential proposed, at 25 °C. Any CCSD(T) has ωB97M-V's outer waters. All methods share their arrangements, which scatter by about 6 kJ/mol a solute, so small differences between members may be chance. Against 76 potentials that were measured, or follow from measured constants, ωB97M-V's values with 12 outer waters were 0.20 V off on average (34% of their mean size), with a mean error of +0.12. The other methods' average misses were: PBE0-D3(BJ) 0.19, r²SCAN-D4 0.31, CCSD(T) 0.08 (on 12). Between like-charged cases that differ only in the ion or the ligand, the 104 changes were off by 35% of their measured mean size, and 96% of the 83 of 0.2 V or more had the right sign. Within one oxidation state, the 46 changes were off by 14% of their measured mean size, and 100% of the 35 of 0.2 V or more had the right sign. The check of ωB97M-V, whose marks were 0.3 V, 50% and 85%, was passed."], "members": [{"member": "Pd", "note": "[Pd(OH)₄(H₂O)₂] + 2 e⁻ ⇌ [Pd(OH)₄]²⁻ + 2 H₂O.", "ωB97M-V": 1.01, "PBE0-D3(BJ)": 1.01, "r²SCAN-D4": 0.61, "CCSD(T)": 0.88}, {"member": "Pt", "note": "[Pt(OH)₄(H₂O)₂] + 2 e⁻ ⇌ [Pt(OH)₄]²⁻ + 2 H₂O.", "ωB97M-V": 0.4, "PBE0-D3(BJ)": 0.45, "r²SCAN-D4": 0.22, "CCSD(T)": 0.35}], "agreement": {"margin": 0.05, "all methods": {"on_each_member's_sign": {"agree": 2, "disagree": 0}, "on_each_pair's_order": {"agree": 1, "disagree": 0}}, "PBE0-D3(BJ) against ωB97M-V": {"on_each_member's_sign": {"agree": 2, "disagree": 0}, "on_each_pair's_order": {"agree": 1, "disagree": 0}, "mean_difference": 0.025, "mean_absolute_difference_as_percent_of_the_mean_size": 3.5, "mean_absolute_difference_in_changes_between_members_as_percent_of_their_mean_size": 8.2}, "r²SCAN-D4 against ωB97M-V": {"on_each_member's_sign": {"agree": 2, "disagree": 0}, "on_each_pair's_order": {"agree": 1, "disagree": 0}, "mean_difference": -0.29, "mean_absolute_difference_as_percent_of_the_mean_size": 41.1, "mean_absolute_difference_in_changes_between_members_as_percent_of_their_mean_size": 36.1}, "CCSD(T) against ωB97M-V": {"on_each_member's_sign": {"agree": 2, "disagree": 0}, "on_each_pair's_order": {"agree": 1, "disagree": 0}, "mean_difference": -0.09, "mean_absolute_difference_as_percent_of_the_mean_size": 12.8, "mean_absolute_difference_in_changes_between_members_as_percent_of_their_mean_size": 13.1}}}, {"quantity": "standard potential against the hydrogen electrode, in V, with no outer waters", "methods_and_checks": ["Single points in def2-TZVPD and SMD water, with any CCSD(T) in a local approximation (DLPNO) and near its basis limit, on B3LYP-D4's structures and vibrations of the lowest forms that a learned potential proposed, at 25 °C. Each species' form was chosen by ωB97M-V, allowing for outer waters, and so needn't be its lowest without them, or in another method. Against 76 potentials that were measured, or follow from measured constants, ωB97M-V's values with no outer waters were 0.47 V off on average (83% of their mean size), with a mean error of +0.43. The other methods' average misses were: PBE0-D3(BJ) 0.36, r²SCAN-D4 0.27, LC-ωPBE-D3(BJ) 0.44, CCSD(T) 0.29 (on 12). Between like-charged cases that differ only in the ion or the ligand, the 104 changes were off by 29% of their measured mean size, and 99% of the 83 of 0.2 V or more had the right sign. Within one oxidation state, the 46 changes were off by 18% of their measured mean size, and 100% of the 35 of 0.2 V or more had the right sign. The check of ωB97M-V, whose marks were 0.3 V, 50% and 85%, was missed."], "members": [{"member": "Pd", "note": "[Pd(OH)₄(H₂O)₂] + 2 e⁻ ⇌ [Pd(OH)₄]²⁻ + 2 H₂O.", "ωB97M-V": 1.02, "PBE0-D3(BJ)": 0.76, "r²SCAN-D4": 0.42, "LC-ωPBE-D3(BJ)": 0.92, "CCSD(T)": 0.79}, {"member": "Pt", "note": "[Pt(OH)₄(H₂O)₂] + 2 e⁻ ⇌ [Pt(OH)₄]²⁻ + 2 H₂O.", "ωB97M-V": 0.51, "PBE0-D3(BJ)": 0.32, "r²SCAN-D4": 0.13, "LC-ωPBE-D3(BJ)": 0.33, "CCSD(T)": 0.36}], "agreement": {"margin": 0.05, "all methods": {"on_each_member's_sign": {"agree": 2, "disagree": 0}, "on_each_pair's_order": {"agree": 1, "disagree": 0}}, "PBE0-D3(BJ) against ωB97M-V": {"on_each_member's_sign": {"agree": 2, "disagree": 0}, "on_each_pair's_order": {"agree": 1, "disagree": 0}, "mean_difference": -0.225, "mean_absolute_difference_as_percent_of_the_mean_size": 29.4, "mean_absolute_difference_in_changes_between_members_as_percent_of_their_mean_size": 13.7}, "r²SCAN-D4 against ωB97M-V": {"on_each_member's_sign": {"agree": 2, "disagree": 0}, "on_each_pair's_order": {"agree": 1, "disagree": 0}, "mean_difference": -0.49, "mean_absolute_difference_as_percent_of_the_mean_size": 64.1, "mean_absolute_difference_in_changes_between_members_as_percent_of_their_mean_size": 43.1}, "LC-ωPBE-D3(BJ) against ωB97M-V": {"on_each_member's_sign": {"agree": 2, "disagree": 0}, "on_each_pair's_order": {"agree": 1, "disagree": 0}, "mean_difference": -0.14, "mean_absolute_difference_as_percent_of_the_mean_size": 18.3, "mean_absolute_difference_in_changes_between_members_as_percent_of_their_mean_size": 15.7}, "CCSD(T) against ωB97M-V": {"on_each_member's_sign": {"agree": 2, "disagree": 0}, "on_each_pair's_order": {"agree": 1, "disagree": 0}, "mean_difference": -0.19, "mean_absolute_difference_as_percent_of_the_mean_size": 24.8, "mean_absolute_difference_in_changes_between_members_as_percent_of_their_mean_size": 15.7}}}]}